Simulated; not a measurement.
{"property": "binding energies and charge levels of a defect pair", "host": "4H-SiC", "formula": "SiC", "space_group": "P6_3mc", "defect": "F on a site of C next to a vacancy of C", "symbol": "F_C–v_C", "method": "The defects' values and the gaps are calculated by DFT, and not measured. The main ones are the hybrid HSE06's, with r²SCAN's beside them where those were obtained. The program is the DFT code, a plane-wave PAW code, at 420 eV, with one mean-value k-point in each supercell. In every functional the cell is held at r²SCAN's lattice, and the host's sites and the distances between them are r²SCAN's. At each charge r²SCAN relaxed many starts in the small cell (sites, bonds made or broken, spins and random moves), and the best of those in the main cell. HSE06 then relaxed the best few at the charges that might be stable, with further starts where a carrier might settle on one atom. In the main cell the lowest states' energies add r²SCAN's change from that k-point to a 2×2×2 mesh. Charged cells have Kumagai and Oba's correction (Phys. Rev. B 89, 195205), by our own code, with the static permittivity. Band edges are the perfect crystal's in the same functional, a hybrid's from a coarse mesh plus r²SCAN's change to a fine one, and they aren't shifted to the measured gap. As a check of the size, r²SCAN's lowest structures were relaxed again in the large cell. There is no spin–orbit coupling, dispersion term or vibrational energy. Each run's spin is collinear and fixed. Open shells with no net spin were tried only on dangling bonds in a covalent crystal, or where some moments had turned over by themselves. Holes on separate anions were mostly tried only with parallel spins, so their net spin is undecided.", "known_error": "Against 60 measured levels of pairs, most of them in Si and none a deep one in an oxide, this method's HSE06 missed by 0.09 eV on average and by at most 0.42, so close levels or spins may be in the wrong order, and 14 of the 60 came out metastable or at or beyond a band's edge. Against 18 measured binding energies HSE06 missed by 0.21 eV on average and by at most 0.74, nearly always binding too strongly. Other functionals' values weren't checked against measurements. Levels in wide-gap oxides and nitrides are probably less sure, since they move with the share of exact exchange. The large cell moved about 95% of r²SCAN's levels and bindings by 0.09 eV or less, though it tends to move a layered host's further. Searching 61 defects again, with three times the random moves, found a lower state in HSE06 for 5 of them, by 0.2 to 0.5 eV, and at 7 of 183 stable charges.", "definitions": "The two parts are nearest neighbours of their kinds of site, and an interstitial lies beside its partner or on an atom beside it. A binding energy is the separate parts' energy less the pair's, so it's positive where they attract. At a fixed charge the parts share it in the cheapest way that their counted states allow, which may leave a hole (h⁺) or an electron (e⁻) to the crystal. At a given Fermi level each has its own stable charge, and electrons come and go at that level. A neutral defect is the lowest of its neutral state and its charged ones with their carriers given to the crystal, at the band's edge or self-trapped. Each charge has the lowest sites, shape and spin that were found for it, so a level may join states on unlike sites. Levels are thermodynamic. Stable charges, structures and unlabelled values are HSE06's. A level at or just beyond an edge is of a localised state, and may lie inside the real gap, above all where HSE06's is too narrow. Another functional's values are for the same charges, from its own valence band, and may lie outside its own gap. They're left out where no such state was obtained in it, or its lowest isn't counted. A state isn't counted if a carrier has over 30% of its weight spread on the far half of the atoms, so shallow, hydrogen-like levels are missing, and such a donor or acceptor shows as charged across the gap. Nor is one in which the host breaks down at an extreme charge, by joining its anions with more holes than the parts bring or by further atoms leaving their sites, though most that have a milder charge's shape do count, as do most pairs with v_O at +2. Such states weren't searched in full. A state's energy is its cell's less the perfect cell's, with its electrons exchanged at the valence band's top and no reservoir for its atoms. Its nearest atoms are in Å from its middle. An atom's moment is the spin in its share of the cell, which can be a neighbour's dangling bond's. A small v is a vacancy.", "notes_with_values_in_HSE06_unless_they_name_another_method": [], "band_gap_eV": {"HSE06": 3.14, "r2SCAN": 2.6}, "binding_energies": {"at_fixed_charge": [{"reaction": "F_C(+1) + v_C(+2) → F_C–v_C(+3)", "binding_eV": {"HSE06": 0.41, "r2SCAN": 0.38, "r2SCAN_in_the_large_cell": 0.34}}, {"reaction": "F_C(+1) + v_C(+1) → F_C–v_C(+2)", "binding_eV": {"HSE06": 1.11, "r2SCAN": 1.06, "r2SCAN_in_the_large_cell": 1.02}}, {"reaction": "F_C(+1) + v_C(0) → F_C–v_C(+1)", "binding_eV": {"HSE06": 1.62, "r2SCAN": 1.61, "r2SCAN_in_the_large_cell": 1.56}}, {"reaction": "F_C(+1) + v_C(-1) → F_C–v_C(0)", "binding_eV": {"HSE06": 2.2, "r2SCAN": 2.21, "r2SCAN_in_the_large_cell": 2.2}}, {"reaction": "F_C(+1) + v_C(-2) → F_C–v_C(-1)", "binding_eV": {"HSE06": 2.74, "r2SCAN": 2.73, "r2SCAN_in_the_large_cell": 2.71}}], "by_fermi_level_in_HSE06": [{"fermi_level": "the valence band's top", "reaction": "F_C(+3) + v_C(+2) + 2 e⁻ → F_C–v_C(+3)", "binding_eV": {"HSE06": -1.81}}, {"fermi_level": "mid-gap", "reaction": "F_C(+1) + v_C(+2) + 2 e⁻ → F_C–v_C(+1)", "binding_eV": {"HSE06": 1.35}}, {"fermi_level": "the conduction band's bottom", "reaction": "F_C(-1) + v_C(-2) → F_C–v_C(-1) + 2 e⁻", "binding_eV": {"HSE06": 2.34}}], "between_neutral_defects_in_HSE06": {"binding_eV": {"HSE06": 2.34}, "with_their_carriers_in_the_crystal": []}, "further_apart_in_r2SCAN": {"charge": 3, "about": "Some pairings beyond nearest neighbours, on the nearest pair's kinds of site, each relaxed once at its spin, with no search. A negative energy means that it's bound more strongly.", "pairings": [{"sites_apart_Å": 4.35, "energy_above_the_nearest_pair_eV": {"r2SCAN": 1.2}}, {"sites_apart_Å": 4.35, "energy_above_the_nearest_pair_eV": {"r2SCAN": 1.3}}, {"sites_apart_Å": 4.36, "energy_above_the_nearest_pair_eV": {"r2SCAN": 1.17}}]}}, "stable_charges_in_HSE06": [3, 2, 1, 0, -1], "charge_transition_levels": [{"transition": "(+3/+2)", "above_valence_band_eV": {"HSE06": 0.96, "r2SCAN": 0.53, "r2SCAN_in_the_large_cell": 0.54}, "below_conduction_band_in_HSE06_eV": 2.18}, {"transition": "(+2/+1)", "above_valence_band_eV": {"HSE06": 1.24, "r2SCAN": 0.89, "r2SCAN_in_the_large_cell": 0.88}, "below_conduction_band_in_HSE06_eV": 1.9}, {"transition": "(+1/0)", "above_valence_band_eV": {"HSE06": 2.13, "r2SCAN": 1.64, "r2SCAN_in_the_large_cell": 1.63}, "below_conduction_band_in_HSE06_eV": 1.01}, {"transition": "(0/-1)", "above_valence_band_eV": {"HSE06": 2.2, "r2SCAN": 1.83, "r2SCAN_in_the_large_cell": 1.83}, "below_conduction_band_in_HSE06_eV": 0.94}], "levels_at_or_just_beyond_an_edge_in_HSE06": [{"transition": "(+4/+3)", "above_valence_band_eV": {"HSE06": -0.02, "r2SCAN": -0.36, "r2SCAN_in_the_large_cell": -0.34}, "below_conduction_band_in_HSE06_eV": 3.16}], "parts_alone": {"F_C": {"stable_charges_in_HSE06": [3, 1, 0, -1], "charge_transition_levels": [{"transition": "(+3/+1)", "above_valence_band_eV": {"HSE06": 1.11, "r2SCAN": 0.71, "r2SCAN_in_the_large_cell": 0.71}, "below_conduction_band_in_HSE06_eV": 2.03}, {"transition": "(+1/0)", "above_valence_band_eV": {"HSE06": 2.86, "r2SCAN": 2.4, "r2SCAN_in_the_large_cell": 2.4}, "below_conduction_band_in_HSE06_eV": 0.28}, {"transition": "(0/-1)", "above_valence_band_eV": {"HSE06": 3.02, "r2SCAN": 2.59, "r2SCAN_in_the_large_cell": 2.54}, "below_conduction_band_in_HSE06_eV": 0.12}], "levels_of_metastable_charges_between": [{"transition": "(+3/+2)", "above_valence_band_eV": {"HSE06": 1.21, "r2SCAN": 0.76, "r2SCAN_in_the_large_cell": 0.75}, "below_conduction_band_in_HSE06_eV": 1.93}, {"transition": "(+2/+1)", "above_valence_band_eV": {"HSE06": 1.01, "r2SCAN": 0.67, "r2SCAN_in_the_large_cell": 0.67}, "below_conduction_band_in_HSE06_eV": 2.13}]}, "v_C": {"stable_charges_in_HSE06": [2, 1, 0, -1, -2], "charge_transition_levels": [{"transition": "(+2/+1)", "above_valence_band_eV": {"HSE06": 1.66, "r2SCAN": 1.21, "r2SCAN_in_the_large_cell": 1.21}, "below_conduction_band_in_HSE06_eV": 1.48}, {"transition": "(+1/0)", "above_valence_band_eV": {"HSE06": 1.75, "r2SCAN": 1.45, "r2SCAN_in_the_large_cell": 1.42}, "below_conduction_band_in_HSE06_eV": 1.39}, {"transition": "(0/-1)", "above_valence_band_eV": {"HSE06": 2.72, "r2SCAN": 2.23, "r2SCAN_in_the_large_cell": 2.26}, "below_conduction_band_in_HSE06_eV": 0.42}, {"transition": "(-1/-2)", "above_valence_band_eV": {"HSE06": 2.74, "r2SCAN": 2.35, "r2SCAN_in_the_large_cell": 2.34}, "below_conduction_band_in_HSE06_eV": 0.4}]}}, "states": [{"method": "HSE06, with r²SCAN's change to the finer mesh in its energy", "charge": 5, "stable_for_fermi_levels_eV": null, "net_spin_μB": 0, "structure": "One F lies on a 4-fold site of C, with 3 Si at 1.91 to 2.44 Å. A 4-fold site of C is empty, 3.08 Å from the F. Of the host's other atoms, these have drawn together: Si–Si from 3.08 to 2.56 Å.", "energy_eV": {"HSE06": -302.526}, "of_which_Kumagai_Oba_correction_eV": 3.54}, {"method": "HSE06, with r²SCAN's change to the finer mesh in its energy", "charge": 4, "stable_for_fermi_levels_eV": null, "net_spin_μB": 1, "structure": "One F lies 0.36 Å from a 4-fold site of C, with 2 Si at 1.85 to 1.95 Å. A 4-fold site of C is empty, 3.36 Å from the F. Of the host's other atoms, these have drawn together: Si–Si from 3.08 to 2.55 Å. Its largest moments, in μB, are 0.40 on Si and 0.14 on Si.", "energy_eV": {"HSE06": -302.678}, "of_which_Kumagai_Oba_correction_eV": 2.235}, {"method": "HSE06, with r²SCAN's change to the finer mesh in its energy", "charge": 3, "stable_for_fermi_levels_eV": [0.0, 0.96], "net_spin_μB": 0, "structure": "One F lies 0.33 Å from a 4-fold site of C, with 3 Si at 1.82 to 2.29 Å. A 4-fold site of C is empty, 3.22 Å from the F. Of the host's other atoms, these have drawn together: Si–Si from 3.08 to 2.36 Å.", "energy_eV": {"HSE06": -302.703}, "of_which_Kumagai_Oba_correction_eV": 1.215, "nearest_atoms": ["F 0.71 0.37 1.40", "Si 0.49 0.32 -1.40", "Si -0.84 -0.46 1.86", "Si -2.29 0.55 -0.67", "Si -0.70 -2.21 -0.67", "Si -0.56 -0.28 -3.43", "Si 2.57 -0.51 1.87", "Si 0.82 2.60 1.88"], "next_state_found": {"method": "HSE06, with r²SCAN's change to the finer mesh in its energy", "higher_by_eV": {"HSE06": 0.03}, "net_spin_μB": 0, "structure": "One F lies 0.37 Å from a 4-fold site of C, with 2 Si at 1.86 to 1.93 Å. A 4-fold site of C is empty, 3.37 Å from the F. Of the host's other atoms, these have drawn together: Si–Si from 3.08 to 2.37 Å."}}, {"method": "HSE06, with r²SCAN's change to the finer mesh in its energy", "charge": 2, "stable_for_fermi_levels_eV": [0.96, 1.24], "net_spin_μB": 1, "structure": "One F lies 0.38 Å from a 4-fold site of C, with 2 Si at 1.88 to 1.90 Å. A 4-fold site of C is empty, 3.40 Å from the F. Of the host's other atoms, these have drawn together: Si–Si from 3.08 to 2.35 Å. Its largest moments, in μB, are 0.26 on Si, 0.20 on Si and 0.10 on Si.", "energy_eV": {"HSE06": -301.742}, "of_which_Kumagai_Oba_correction_eV": 0.495, "nearest_atoms": ["F -1.70 0.09 0.06", "Si 0.92 -0.86 0.45", "Si -3.09 -1.03 0.63", "Si -1.42 1.88 0.64", "Si 1.62 1.68 0.65", "Si 1.60 -0.16 -1.97", "Si 3.24 -1.11 0.68", "Si -1.40 -0.09 -2.45"], "next_state_found": {"method": "HSE06, with r²SCAN's change to the finer mesh in its energy", "higher_by_eV": {"HSE06": 0.03}, "net_spin_μB": 1, "structure": "One F lies 0.38 Å from a 4-fold site of C, with 3 Si at 1.88 to 2.39 Å. A 4-fold site of C is empty, 3.41 Å from the F. Of the host's other atoms, these have drawn together: Si–Si from 3.08 to 2.34 Å. Its largest moments, in μB, are 0.29 on Si, 0.17 on Si and 0.10 on Si."}}, {"method": "HSE06, with r²SCAN's change to the finer mesh in its energy", "charge": 1, "stable_for_fermi_levels_eV": [1.24, 2.13], "net_spin_μB": 0, "structure": "One F lies between the sites, with 1 Si at 1.63 Å. A 4-fold site of C is empty, 1.80 Å from the F. A 4-fold site of C is empty, 1.29 Å from the F. The two empty sites are 3.09 Å apart. Of the host's other atoms, these have drawn together: Si–Si from 3.08 to 2.43 Å.", "energy_eV": {"HSE06": -300.501}, "of_which_Kumagai_Oba_correction_eV": 0.1, "nearest_atoms": ["F 0.11 -0.07 0.11", "Si 0.69 -0.40 -1.37", "Si -1.01 2.18 -0.64", "Si -2.40 -0.21 -0.65", "Si 0.77 -2.13 1.91", "Si 2.25 0.40 1.91", "Si -0.65 0.38 -3.25", "Si -0.98 0.57 1.95"], "next_state_found": {"method": "HSE06, with r²SCAN's change to the finer mesh in its energy", "higher_by_eV": {"HSE06": 0.09}, "net_spin_μB": 0, "structure": "One F lies 0.38 Å from a 4-fold site of C, with 3 Si at 1.86 to 2.41 Å. A 4-fold site of C is empty, 3.41 Å from the F. Of the host's other atoms, these have drawn together: Si–Si from 3.08 to 2.43 Å, Si–Si from 3.08 to 2.46 Å and Si–Si from 3.08 to 2.30 Å."}}, {"method": "HSE06, with r²SCAN's change to the finer mesh in its energy", "charge": 0, "stable_for_fermi_levels_eV": [2.13, 2.2], "net_spin_μB": 1, "structure": "One F lies 0.55 Å from a 4-fold site of C, with 2 Si at 1.79 to 1.86 Å. A 4-fold site of C is empty, 3.45 Å from the F. Of the host's other atoms, these have drawn together: Si–Si from 3.08 to 2.43 Å, Si–Si from 3.08 to 2.31 Å and Si–Si from 3.08 to 2.44 Å. Its largest moments, in μB, are 0.41 on Si and 0.10 on F.", "energy_eV": {"HSE06": -298.368}, "of_which_Kumagai_Oba_correction_eV": 0, "nearest_atoms": ["F 0.72 1.56 -0.15", "Si -0.88 -0.62 0.59", "Si 0.80 3.07 0.80", "Si -0.78 -1.41 -1.71", "Si 0.81 1.15 -1.97", "Si 0.83 -2.34 0.89", "Si -2.35 -2.39 0.86", "Si 2.56 0.07 0.87"], "next_state_found": {"method": "HSE06, with r²SCAN's change to the finer mesh in its energy", "higher_by_eV": {"HSE06": 0.14}, "net_spin_μB": 1, "structure": "One F lies 0.79 Å from a 4-fold site of C, with 1 Si at 1.61 Å. A 4-fold site of C is empty, 3.41 Å from the F. Of the host's other atoms, these have drawn together: Si–Si from 3.08 to 2.36 Å. Its largest moments, in μB, are 0.24 on Si, 0.21 on Si and 0.11 on Si."}}, {"method": "HSE06, with r²SCAN's change to the finer mesh in its energy", "charge": -1, "stable_for_fermi_levels_eV": [2.2, 3.14], "net_spin_μB": 0, "structure": "One F lies 0.79 Å from a 4-fold site of C, with 1 Si at 1.61 Å. A 4-fold site of C is empty, 3.40 Å from the F. Of the host's other atoms, these have drawn together: Si–Si from 3.08 to 2.44 Å, Si–Si from 3.08 to 2.32 Å and Si–Si from 3.08 to 2.45 Å.", "energy_eV": {"HSE06": -296.172}, "of_which_Kumagai_Oba_correction_eV": 0.23, "nearest_atoms": ["F 0.56 1.59 0.21", "Si -0.72 -0.65 0.21", "Si 0.92 3.12 0.56", "Si -0.58 -1.46 -2.09", "Si 1.00 -2.38 0.51", "Si -2.18 -2.43 0.50", "Si 1.14 0.93 -2.06", "Si 2.54 0.12 0.22", "C -0.60 3.81 -0.19", "C 0.98 2.90 2.38"], "next_state_found": {"method": "HSE06, with r²SCAN's change to the finer mesh in its energy", "higher_by_eV": {"HSE06": 0.06}, "net_spin_μB": 0, "structure": "One F lies 0.78 Å from a 4-fold site of C, with 1 Si at 1.61 Å. A 4-fold site of C is empty, 3.39 Å from the F. Of the host's other atoms, these have drawn together: Si–Si from 3.08 to 2.43 Å, Si–Si from 3.08 to 2.33 Å and Si–Si from 3.08 to 2.43 Å."}}, {"method": "HSE06, with r²SCAN's change to the finer mesh in its energy", "charge": -2, "stable_for_fermi_levels_eV": null, "net_spin_μB": 1, "structure": "One F lies 0.78 Å from a 4-fold site of C, with 1 Si at 1.60 Å. A 4-fold site of C is empty, 3.47 Å from the F. Of the host's other atoms, these have drawn together: Si–Si from 3.08 to 2.30 Å, Si–Si from 3.08 to 2.43 Å and Si–Si from 3.08 to 2.42 Å. Its largest moments, in μB, are 0.18 on Si, 0.11 on Si and 0.10 on Si.", "energy_eV": {"HSE06": -292.704}, "of_which_Kumagai_Oba_correction_eV": 0.765}], "search": {"charges_tried": [-3, -2, -1, 0, 1, 2, 3, 4, 5, 6, 7], "r2SCAN_relaxations_in_the_small_cell": 644, "r2SCAN_relaxations_in_the_main_cell": 108, "HSE06_relaxations": 48}, "host_crystal": {"lattice": "relaxed in r²SCAN", "primitive_cell_Å": ["3.0775 0.0000 0.0000", "-1.5388 2.6652 0.0000", "0.0000 0.0000 10.0765"], "atoms_Å": ["Si 0.0000 0.0000 10.0762", "Si 0.0000 0.0000 5.0380", "Si 0.0000 1.7768 2.5194", "Si 1.5388 0.8884 7.5577", "C 0.0000 0.0000 1.8885", "C 0.0000 0.0000 6.9268", "C 0.0000 1.7768 4.4143", "C 1.5388 0.8884 9.4526"], "static_permittivity_in_r2SCAN_xx_yy_zz": [9.7, 9.7, 10.4], "supercells": {"small": {"atoms": 96, "nearest_image_Å": 10.7}, "main": {"atoms": 160, "nearest_image_Å": 12.3, "matrix": [[0, 4, 0], [2, -1, -1], [-5, -2, 0]], "k_point": [0.188, 0.145, 0.25]}, "large": {"atoms": 320, "nearest_image_Å": 15.9}}}, "run_times": ["search of many r²SCAN relaxations, four at a time, in the small cell, 17 runs (95 to 96 atoms): 585 to 1,249 s each on 16 vCPUs (AMD EPYC).", "r²SCAN relaxation, in the main cell, 112 runs: 28 to 183 s each on 8 vCPUs (AMD EPYC, Intel Xeon).", "HSE06 band edges, in the primitive cell (8 atoms): 8 s on 32 vCPUs (AMD EPYC).", "r²SCAN band edges, in the primitive cell, 2 runs (8 atoms): 6 to 10 s each on 32 vCPUs (AMD EPYC).", "HSE06 relaxation, in the main cell, 49 runs: 5 to 13 s each on one H100.", "r²SCAN single point, in the main cell on 2×2×2 k-points, 56 runs: 23 to 99 s each on 16 vCPUs (AMD EPYC, Intel Xeon).", "r²SCAN single point, in the main cell, 23 runs: 18 to 54 s each on 8 vCPUs (AMD EPYC, Intel Xeon).", "r²SCAN relaxation, in the large cell: 31 s on 32 vCPUs (AMD EPYC).", "r²SCAN relaxation, in the large cell, 7 runs: 5 to 7 s each on one H100."]}